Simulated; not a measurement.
{"formula": "KN3", "space_group": "I4/mcm", "property": "the electronic and static permittivities, Born charges and optical vibrations at Γ", "method": {"name": "the dielectric response, starting from the crystal as relaxed in r²SCAN+rVV10", "program": "our DFT code", "run_in": "r²SCAN+rVV10", "as_run": ["Our DFT code calculated the response to a field by perturbation theory in r²SCAN, and the vibrations at Γ from displacements in r²SCAN+rVV10, for the relaxed crystal."], "by_quantity": ["birefringence: r²SCAN, of the electrons alone, at long wavelengths; in size", "electronic permittivity: r²SCAN", "refractive index: r²SCAN, of the electrons alone, at long wavelengths"], "in_general": "Perturbation theory gives the electronic permittivity and, except in most magnets, the Born charges. Where it can't take the ground state's functional, another stands in. Harmonic vibrations give the ions' part. Against measurements, r²SCAN's electronic permittivity was typically 5% off (HSE06's 2%), at worst 31% high or 66% low, and the top frequency 3%. Across 120 crystals, r²SCAN's static permittivity was typically 4% off below 20, and 21% above. Our DFT code gives the electrons' response and force constants. A repeat uses VASP. Our own scripts take slopes where runs give only forces or Berry phases, impose symmetry and sum rules, find the modes, and apply Gonze and Lee's formulas."}, "notes": ["Our DFT code calculated the response to a field by perturbation theory in r²SCAN, and the vibrations at Γ from displacements in r²SCAN+rVV10, for the relaxed crystal."], "values": {"electronic_permittivity": "2.53 (in r²SCAN)", "static_permittivity": 4.9, "refractive_index": "1.59 (in r²SCAN)", "birefringence": "0.227 (in r²SCAN)", "lowest_optical_vibration_at_Γ_in_cm⁻¹": 108, "highest_vibration_at_Γ_without_the_longitudinal_shift_in_cm⁻¹": 2109, "highest_vibration_at_Γ_with_the_longitudinal_shift_in_cm⁻¹": 2169}, "structure": {"cell": {"a": 6.054, "c": 6.889}, "sites": [["K", "4a", 0, 0, 0.25], ["N", "4d", 0, 0.5, 0], ["N", "8h", 0.1374, 0.6374, 0]], "relaxed_in": "r²SCAN+rVV10", "starting_structure": "a measured one from the Crystallography Open Database"}, "notes_on_the_results": {"notes": ["Electronic permittivity ε∞, with the ions held: 2.76 in the plane of a and b and 2.06 along c, with a mean of 2.53. Well below the gap and above the vibrations, the mean gives a refractive index of 1.590, and the birefringence is 0.227, with the lower index for a field along c.", "Born charges in e, as means over directions: K +1.20, N1 +1.21 (principal values −0.09, −0.02 and +3.74), N2 −1.20 (principal values −2.46, −0.62 and −0.53).", "Static permittivity, with the ions free and the cell held: 5.35 in the plane of a and b and 4.13 along c, with a mean of 4.95. Of the 2.42 that the ions add to the mean, 1.18 comes from the vibration at 146 cm⁻¹ (kinetic energy 68% N and 32% K), 0.69 from that at 155 cm⁻¹ (52% K and 48% N) and 0.43 from that at 186 cm⁻¹ (81% N and 19% K). The polar vibrations' mean frequency, weighted by what each adds and taken over inverse squares, is 158 cm⁻¹.", "Optical vibrations at Γ, without the longitudinal shift, in cm⁻¹: 108 (×2), 115, 146* (×2), 151, 155*, 169 (×2), 183, 186* (×2), 230, 659*, 667, 668* (×2), 1367, 1370, 2109* (×2). Those marked * are infrared-active. The lowest one's kinetic energy is 78% K and 22% N, and the highest one's 100% N. With the field that a long polar wave brings, the highest frequency in any direction is 2169 cm⁻¹."]}, "run_times": {"this_calculation": ["Our DFT code, r²SCAN+rVV10 finite-difference Γ-point phonons with their ground state (8 atoms, 72 k-points): 2.1 min on 16 vCPUs (AMD EPYC).", "Our DFT code, r²SCAN DFPT permittivity and Born charges with their ground state (8 atoms, 72 k-points): 24 s on 4 vCPUs (AMD EPYC).", "Together these used 35 vCPU-minutes."]}}